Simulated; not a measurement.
{"formula": "CuZnP2O7", "space_group": "P-1", "property": "Bader charges", "method": {"name": "r²SCAN+U (U = 3 eV on Cu), with Bader's analysis of the density", "program": "our DFT code", "known_error": "In our tests on over 100 crystals, our DFT code's and VASP's mean charges of an element differed by 0.01 e in the median, and by about 0.3 e at most, in perchlorates, where our DFT code's match a calculation with all the electrons."}, "notes": ["Sites are numbered by element in the order of the structure's list, and are given only where an element's atoms differ by 0.05 e or more.", "A Bader charge is not an oxidation state: in a salt it's usually smaller, and in an alloy it also counts how the atoms share the space.", "Our own script averages the atoms' charges, and gives any maximum of the density on a bond between two like atoms of a non-metal or metalloid to those atoms.", "The remaining notes are on the crystal's structure and ground state.", "In our tests on ten oxides and oxychlorides of divalent Cu, the gap in r²SCAN with a U missed measured ones by 0.4 eV on average, and was from 1.0 too narrow to 0.4 too wide.", "r²SCAN+U can choose the wrong magnetic order, or give one to a crystal that really has none."], "structure": {"cell": {"a": 5.374, "b": 6.318, "c": 7.446, "alpha": 81.47, "beta": 88.33, "gamma": 71.89}, "sites": [["Cu", "2i", 0.2245, 0.3407, 0.3199], ["Zn", "2i", 0.1749, 0.8427, 0.8531], ["P", "2i", 0.2724, 0.3031, 0.8812], ["P", "2i", 0.3184, 0.8105, 0.4094], ["O", "2i", 0.1028, 0.5483, 0.8225], ["O", "2i", 0.104, 0.1493, 0.9265], ["O", "2i", 0.1447, 0.0481, 0.3334], ["O", "2i", 0.1949, 0.6314, 0.392], ["O", "2i", 0.417, 0.2277, 0.7013], ["O", "2i", 0.4128, 0.8033, 0.6036], ["O", "2i", 0.4635, 0.2854, 0.0307]], "relaxed_in": "r²SCAN+U (U = 3 eV on Cu)", "starting_structure": "a calculated one from the Alexandria database"}, "values": {"mean_charges_e": {"Cu": 1.34, "Zn": 1.48, "P": 3.89, "O": -1.52}, "charges_of_unlike_sites_e": {"O1": -1.48, "O2": -1.51, "O3": -1.48, "O4": -1.51, "O5": -1.63, "O6": -1.48, "O7": -1.53}, "mean_basin_volumes_Å3": {"Cu": 10.2, "Zn": 8.9, "P": 2.7, "O": 13.5}}, "ground_state": {"method": "r²SCAN+U", "program": "our DFT code", "energy_above_hull_meV_per_atom": 0, "magnetic_order": "antiferromagnetic"}, "run_times": {"this_property": ["Our DFT code, r²SCAN+U single point with Bader charges (44 atoms, 96 k-points, spin-polarised): 95 s on 16 vCPUs (AMD EPYC)."]}}